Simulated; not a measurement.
{"formula": "LiIO3", "space_group": "Pna2_1", "property": "piezoelectric response", "method": {"name": "r²SCAN, from the Berry phases and stresses of strained cells, the Born charges and the vibrations at Γ, at 0 K", "program": "dft", "known_error": "In our tests of r²SCAN on three crystals like wurtzite, d₃₃ was 2 to 20% from the measured one, and a soft crystal's coefficients, or those whose electrons' and atoms' parts largely cancel, can be much further off."}, "notes": ["The coefficients are the independent ones of one domain, in Voigt's notation, with x along a and y in the plane of a and b. e is for a held strain, and d for a free crystal. Both change sign in the inverted crystal.", "The values leave out spin–orbit coupling.", "The remaining notes are on the crystal's structure and ground state.", "The gap in r²SCAN is typically 20 to 30% too narrow, by our tests."], "caution": "Some of these results are doubtful; see the notes after them.", "values": {"largest_longitudinal_e_C_per_m2": 0.96, "largest_longitudinal_d_pC_per_N": 33.7, "largest_shear_d_pC_per_N": 77.0, "size_of_hydrostatic_d_pC_per_N": 18.1, "largest_longitudinal_g_mV_m_per_N": 382, "largest_thickness_coupling_k2_percent": 26.4, "largest_shear_thickness_coupling_k2_percent": 45.3, "largest_clamped_film_e31f_C_per_m2": 0.73, "largest_harvesting_figure_GPa": 6.1, "e_C_per_m2": {"e15": 0.71, "e24": 0.79, "e31": 0.54, "e32": 0.45, "e33": 0.7}, "d_pC_per_N": {"d15": 77.0, "d24": 51.6, "d31": 3.1, "d32": 1.9, "d33": 13.1}, "elastic_constants_GPa": {"C11": 98.6, "C12": 31.6, "C13": 13.1, "C22": 69.0, "C23": 16.5, "C33": 48.0, "C44": 15.3, "C55": 9.2, "C66": 19.0}}, "structure": {"cell": {"a": 9.383, "b": 5.813, "c": 5.224}, "sites": [["Li", "4a", 0.0182, 0.0813, 0], ["I", "4a", 0.1808, 0.5727, 0.0411], ["O", "4a", 0.0763, 0.3515, 0.1978], ["O", "4a", 0.1225, 0.8249, 0.2139], ["O", "4a", 0.1522, 0.0274, 0.7043]], "relaxed_in": "r²SCAN", "starting_structure": "a calculated one from the Materials Project"}, "ground_state": {"method": "r²SCAN", "program": "dft", "energy_above_hull_meV_per_atom": 0, "magnetic_order": "none"}, "notes_on_the_results": {"notes": ["The longitudinal e is largest in size along (x, y, z) = (0.00, 0.70, 0.71), at +0.96 C/m². Of that, −0.13 comes from the electrons with the atoms held, and +1.09 from the atoms' shifts.", "A plate's most nearly longitudinal thickness vibration has a coupling k² of up to 26.4%, with the plate's normal along (x, y, z) = (0.47, 0.27, 0.84). Along it, the static permittivity with the cell held is 5.6, and the stiffness against stretching is 46 GPa. A shear thickness vibration's k² is up to 45.3%, with the normal along a. Its motion is along (x, y, z) = (0.00, 0.00, 1.00), with an e of 0.71 C/m² in size and a stiffness at zero field of 9.2 GPa. The static permittivity along that normal is 7.4.", "In a film that its substrate holds in the plane, the transverse coefficient e₃₁,f, which is the charge on its faces for a stretch in the plane, is up to 0.73 C/m² in size, with the film's normal along (x, y, z) = (0.88, 0.00, 0.47). With that normal, e₃₁,f is −0.73 C/m² for a stretch along (x, y, z) = (−0.47, 0.00, 0.88), against −0.15 for one across that. Of the −0.73, +0.13 comes from the electrons with the atoms held, and −0.86 from the atoms' shifts. The harvesting figure e₃₁,f²/ε is up to 6.1 GPa, with the normal along (x, y, z) = (0.84, 0.00, 0.54), where e₃₁,f is 0.72 C/m² in size and the film's relative permittivity is 9.5.", "In size, the largest longitudinal d is 33.7 pC/N, along (x, y, z) = (0.77, 0.00, 0.63). The largest voltage coefficient g of a plate with electrodes on its faces, which is d over the free crystal's permittivity, both along its normal, is 382 mV m/N, along (x, y, z) = (0.64, 0.00, 0.77). The largest shear coefficient of any cut is 77.0 pC/N in size, with the field along a, and the shear in a plane that contains the field. The hydrostatic coefficient, which is the polarisation that an equal pressure on all sides gives, is 18.1 pC/N in size. For a field along the polar axis, in whichever sense gives the larger result, the least of the three principal strain coefficients is 1.9 pC/N, so the crystal swells in every direction.", "The lowest vibration at Γ, at 24 cm⁻¹, is too near zero to tell whether the crystal would distort."]}, "run_times": {"this_property": ["r²SCAN DFPT Γ-point phonons, permittivity and Born charges with their ground state (20 atoms, 36 k-points, further k-points of its own for the field's response): 62 s on 16 vCPUs (Intel Xeon).", "r²SCAN single point with Berry-phase polarisation, 7 runs (20 atoms, 75 k-points): 29 to 45 s each on 4 vCPUs (Intel Xeon), summing to 4.2 min.", "Together these used 33 vCPU-minutes."]}}